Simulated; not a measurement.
{"formula": "C7H16NPSi", "space_group": "P2_1/m", "property": "band gap", "method": {"name": "HSE06, without phonons or spin–orbit coupling, but for the values that name the coupling", "program": "dft", "known_error": ""}, "notes": ["HSE06's band edges were sought on its k-mesh, at points where the ground state's bands lie at or near their edges, and where its own levels pointed to a narrower gap. So a place that symmetry doesn't fix is usually taken from those bands, and is only rough.", "Coordinates of k are in the reciprocal axes of the conventional cell."], "values": {"band_gap_eV": 3.77, "gap_type": "indirect", "valence_top_at": "Γ", "conduction_bottom_at": "zone-boundary point k = (0.5, 0, 0)", "least_direct_gap_eV": 3.85, "least_direct_gap_at": "near k = (0.28, 0, −0.19)", "band_gap_with_spin_orbit_eV": 3.77}, "structure": {"cell": {"a": 7.105, "b": 9.715, "c": 7.958, "beta": 112.09}, "sites": [["N", "2e", 0.051, 0.25, 0.0957], ["H", "2e", 0.3664, 0.25, 0.1992], ["H", "2e", 0.796, 0.25, 0.4496], ["H", "4f", 0.1246, -0.0011, 0.3714], ["H", "4f", 0.1387, 0.1165, 0.8321], ["H", "4f", 0.2285, 0.0904, 0.5787], ["H", "4f", 0.2837, 0.6588, 0.7582], ["H", "4f", 0.2549, 0.0277, 0.0406], ["H", "4f", 0.3561, 0.0881, 0.4276], ["H", "4f", 0.4064, 0.1192, 0.9438], ["Si", "2e", 0.0642, 0.25, 0.3244], ["C", "2e", 0.2466, 0.25, 0.0638], ["C", "2e", 0.7982, 0.25, 0.3128], ["C", "2e", 0.8814, 0.25, 0.9538], ["C", "4f", 0.2056, 0.0923, 0.435], ["C", "4f", 0.263, 0.1198, 0.9648], ["P", "2e", 0.6801, 0.25, 0.7804]], "relaxed_in": "r²SCAN+rVV10", "starting_structure": "a measured one from the Crystallography Open Database"}, "ground_state": {"method": "r²SCAN+rVV10", "program": "dft", "energy_above_hull_meV_per_atom": 166, "band_gap_eV": 2.99, "magnetic_order": "none"}, "notes_on_the_results": {"notes": ["Spin–orbit coupling doesn't change the gap in r²SCAN on this structure, and so is taken not to change HSE06's.", "The remaining notes are on the crystal's structure and ground state.", "Its volume ends 7% smaller than in the measured structure from which it began. The calculation leaves out thermal and zero-point expansion."]}, "run_times": {"this_property": ["HSE06 single point with band energies (52 atoms, 24 k-points, bands at 5 k-points): 18 s on 32 vCPUs (AMD EPYC).", "r²SCAN single point, 2 runs (52 atoms): 6 s (20 k-points) and 12 s (90 k-points) on 16 vCPUs (AMD EPYC).", "r²SCAN single point with band energies, 3 runs (52 atoms, 20 k-points): from 6 s (bands at 27 k-points) to 19 s (bands at 71 k-points) on 16 vCPUs (AMD EPYC), summing to 35 s.", "r²SCAN+SOC single point with band energies (52 atoms, 20 k-points, with a search for the band edges over many further k-points): 21 s on 16 vCPUs (Intel Xeon).", "Together these used 29 vCPU-minutes.", "Of these, the runs added for a study of the band edges with spin–orbit coupling (methods run: r²SCAN, r²SCAN+SOC) used 20 vCPU-minutes.", "A calculation may also rest on runs that weren't added for it."]}}